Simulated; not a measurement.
{"property": "capture of carriers at a defect's level", "host": "wurtzite GaN", "formula": "GaN", "space_group": "P6_3mc", "defect": "Fe on a site of Ga next to an interstitial N", "symbol": "Fe_Ga–N_i", "level": "(+1/0)", "series": ["Capture at the levels of Fe_Ga–N_i in wurtzite GaN", "Capture at the (+1/0) level of Fe_Ga in wurtzite GaN, alone and with a neighbouring defect", "Capture at the (+1/0) level of N_i in wurtzite GaN, alone and with a neighbouring defect"], "method": "Every value is calculated by DFT, and not measured, in our plane-wave PAW DFT code. Each is under its method's name: the screened hybrid HSE06; DD-r²SCAN, which is r²SCAN with a share of 1/ε∞ = 0.184 of unscreened exact exchange; the middle-range hybrid HISS; or plain r²SCAN, whose gap is too narrow. The cell has 156 sites, on r²SCAN's lattice, with one mean-value k-point and smooth cutoffs centred on 480 eV (HSE06 and HISS) and 510 eV (DD-r²SCAN and r²SCAN). Each charge's start came from a search of many sites, shapes and spins in r²SCAN and HSE06, on an earlier build. HSE06 relaxed those starts. To find two states that a downhill path joins, one charge's structure is then given the other charge and relaxed. Each method relaxed both states at those spins, and followed each along the line through the minima, with closed shells kept unpolarised. Lower electronic states were searched for at both minima's structures, and not at the other points. The points take a looser SCF tolerance than the default, which moved a test's energy by under 0.2 meV. Where the carrier leaves its orbital on the defect, the difference of the two curves is extended as a straight line. Levels have Kumagai and Oba's correction (Phys. Rev. B 89, 195205), and count from that method's own band edges. The ions beyond the cell are added, as a second vibration that a point charge displaces, to the relaxation energies, Huang–Rhys factors, light, barriers and cross-sections. Cross-sections follow Alkauskas, Yan and Van de Walle (Phys. Rev. B 90, 075202), on each method's anharmonic curves. All take HSE06's electron–phonon coupling with the bands within 26 meV of the edge, uncorrected for the cell's charge, and a point charge's Sommerfeld factor at HSE06's harmonic mean mass. That analysis is by our own code. There is no spin–orbit coupling, dispersion term, vibrational entropy or narrowing of the gap by vibrations.", "lab_check": {"result": "This kind missed most of the marks that were set before it was compared with measurements. Only its levels passed. The figures are HSE06's, mostly for Si, Ge and GaN, and no gate oxide or silicon nitride was checked.", "levels": "Passed in HSE06 and DD-r²SCAN, and missed in the other two. 55 of 57 were found, and missed by 0.13 eV on average (10% of the gap), and by up to 0.67. DD-r²SCAN's missed by 0.13, HISS's by 0.18 and r²SCAN's by 0.28. Differences within a host missed by 0.14 eV, which is 90% of their mean size, though those over 0.2 eV had the right sign in 93% of pairs. The only three in oxides (Ga₂O₃ and ZnO) were all about 0.4 eV too shallow (34 to 71% of their depth). HSE06's gaps of GaN and AlN are 8% too narrow, and the other hybrids' 5 to 16% too wide. Oxides' gaps may be further off.", "relaxation_energies": "Missed. 20 were too large by 0.17 eV on average (53% of the measured mean), as an offset and not a factor, and the other hybrids' were larger still. In GaN about 0.07 eV of that comes from how the measured ones are defined. Changes within a host were good to 28%, and those over 0.1 eV had the right sign in 96% of pairs. Ten phonon energies were 37% too low, largely as they leave out the ions beyond the cell.", "light": "Missed. All 16 energies were too low, by 0.45 eV on average (17%; DD-r²SCAN's missed by 12% and HISS's by 11%) and by up to 1.3 in ZnO, though changes over 0.2 eV within a host all had the right sign. Ten widths in GaN were within 11% on average, but their order was unreliable.", "cross_sections": "Missed badly. 30 of 44 got a value. The 16 that release under three times their relaxation energy were off by a median factor of 10, and by up to 10⁵. The other 14 were off by a median factor of about 6,000, and by up to 10¹⁰ or more, nearly all too low, as were all 7 at attractive centres.", "barriers": "Missed. The cross-sections' own had a value for only 11, which missed by 0.02 eV on average, or as much as their size. Of the 16 classical barriers on the curves, 8 were under 0.1 eV, and the rest were 0.12 to 2.3 eV. So a high barrier or a small cross-section here doesn't show that the real capture is slow."}, "known_error": "A random sample, of 69 levels of 25 defects, was repeated in HSE06 in a cell about twice as large, at one k-point. In gaps over 2 eV the levels moved by 0.3% of the gap on average, the relaxation energies by 1.5% of their mean and the barriers by 5% of theirs. In narrower gaps those were 1.3%, 7% and 27%, the last mostly in a few cases. Cross-sections typically moved under twofold, but at worst by over 10⁵ (in Ge). By the later, fuller set of those repeats, about one in nine distances between the minima, and one in seven Huang–Rhys factors, moved by 10% or more. Searching 26 crossings in all coordinates changed their barriers by about 20% of their mean, and lowered 5 by over 0.1 eV. In a small cell, VASP's HSE06 repeated 172 sums of the two relaxation energies to 0.3% of their mean in the wider gaps, and to 0.5% in the narrower. In one more it ended in another electronic state, and was 55% higher. A barrier that rests on an extended curve is rough. Searching 61 defects again, with three times the random moves, found a lower state at 7 of their 183 stable charges (4%).", "definitions": "Q is the mass-weighted distance along the straight line from the higher charge's minimum (x = 0) to the lower's (x = 1). A charge's relaxation energy is its energy at the other's structure above its own minimum. Its phonon energy is from the cell's curvature along Q about that minimum, and its Huang–Rhys factor counts the phonons in its relaxation. A barrier on the curves is the least classical energy at which the two states meet, with the carrier at its band's edge. Tunnelling or a crossing off the line can make a real activation energy far lower, and a repulsive centre's field adds to it. Marcus's is (released − λ)²/4λ, for the mean relaxation energy λ, where the two are within twofold. A capture is inverted if it releases more than the final charge's relaxation energy. Light's energies are vertical ones, between the level and that band's edge. They're given where they lie in the gap and both charges keep the carrier on the defect, and don't show that it glows. A width is at half height, for a Gaussian. It takes one vibration along the line for all those in the cell, and so is narrower than they would give wherever soft and stiff ones both take part. A cross-section is for direct capture by many phonons alone, into one final structure, and is the coefficient over √(3kT/m), with the density-of-states mass. It leaves out capture through excited or hydrogen-like states, other vibrations, Auger capture and light, so a real one can be far larger. The carrier is taken to be in its band, though many oxides trap holes by themselves. A host's atom between the sites, with an empty site beside it, has sometimes just swung aside by about 1 Å, with its bonds whole. A small v is a vacancy.", "notes_with_values_in_HSE06_unless_they_name_another_method": ["Some of these results are doubtful; see the notes after them."], "band_gap_eV": {"HSE06": 3.21, "DD-r²SCAN": 3.69, "HISS": 4.06, "r²SCAN": 2.36}, "level_above_valence_band_eV": {"HSE06": 1.56, "DD-r²SCAN": 1.85, "HISS": 1.97, "r²SCAN": 0.96}, "distance_between_the_minima_u½Å": {"HSE06": 1.46, "DD-r²SCAN": 1.46, "HISS": 1.53, "r²SCAN": 1.27}, "longest_move_of_an_atom_Å": {"HSE06": 0.08, "DD-r²SCAN": 0.08, "HISS": 0.09, "r²SCAN": 0.08}, "part_of_each_relaxation_energy_from_ions_beyond_the_cell_eV": 0.14, "states": [{"charge": 1, "net_spin_μB": 3, "structure_in_HSE06": "One Fe lies on a 4-fold site of Ga, with 5 N at 1.87 to 2.12 Å. One N lies 0.74 Å from a 4-fold site of N, with 1 N at 1.24 Å, 1 Fe at 1.87 Å and 1 Ga at 1.94 Å. Those two atoms are 1.87 Å apart. Of the host's other atoms, these have drawn apart: Ga–N from 1.95 to 2.93 Å.", "relaxation_energy_eV": {"HSE06": 0.65, "DD-r²SCAN": 0.67, "HISS": 0.75, "r²SCAN": 0.51}, "phonon_energy_meV": {"HSE06": 44, "DD-r²SCAN": 45, "HISS": 46, "r²SCAN": 44}, "Huang_Rhys_factor": {"HSE06": 13.0, "DD-r²SCAN": 13.0, "HISS": 15.0, "r²SCAN": 10.0}}, {"charge": 0, "net_spin_μB": 4, "structure_in_HSE06": "One Fe lies on a 4-fold site of Ga, with 5 N at 1.76 to 2.06 Å. One N lies 0.81 Å from a 4-fold site of N, with 1 N at 1.31 Å, 1 Fe at 1.76 Å and 1 Ga at 1.86 Å. Those two atoms are 1.76 Å apart. Of the host's other atoms, these have drawn apart: Ga–N from 1.95 to 2.87 Å.", "relaxation_energy_eV": {"HSE06": 0.68, "DD-r²SCAN": 0.7, "r²SCAN": 0.54}, "phonon_energy_meV": {"HSE06": 47, "DD-r²SCAN": 48, "HISS": 49, "r²SCAN": 46}, "Huang_Rhys_factor": {"HSE06": 13.0, "DD-r²SCAN": 13.0, "HISS": 11.0, "r²SCAN": 10.0}}], "electron_capture": {"reaction": "Fe_Ga–N_i(+1) + e⁻ → Fe_Ga–N_i(0)", "centre": "attractive", "energy_released_eV": {"HSE06": 1.65, "DD-r²SCAN": 1.84, "HISS": 2.08, "r²SCAN": 1.4}, "barrier_rests_on_an_extended_curve_in": "HISS", "emitted_light_eV": {"HSE06": 0.98, "DD-r²SCAN": 1.14, "HISS": 1.48, "r²SCAN": 0.86}, "its_width_at_0_K_eV": {"HSE06": 0.44, "DD-r²SCAN": 0.46, "r²SCAN": 0.42}, "absorbed_light_that_frees_the_carrier_eV": {"HSE06": 2.3, "DD-r²SCAN": 2.51, "HISS": 2.83, "r²SCAN": 1.91}, "doubts_on_the_cross_section": "The coupling along the line is very weak, as it is where symmetry forbids it, so other vibrations, or a band just past the edge, may carry the capture. An attractive centre often captures much faster through its hydrogen-like states.", "direct_multiphonon_cross_section_at_300_K_cm²": {"HSE06": 2.9e-22, "DD-r²SCAN": 2.6e-23, "HISS": 2.8e-23, "r²SCAN": 1.3e-21}, "its_range_among_the_hybrids_in_decades": 1.0, "in_HSE06": {"coupling_eV_per_u½Å": 0.0002, "coupling_taken_at": "Fe_Ga–N_i(0)", "Sommerfeld_factor_at_300_K": 7.4, "coefficient_at_300_K_cm³_per_s": 7.5e-15, "cross_section_cm²": {"150 K": 2.1e-22, "450 K": 6.3e-22}, "its_activation_energy_near_300_K_eV": 0.04}}, "hole_capture": {"reaction": "Fe_Ga–N_i(0) + h⁺ → Fe_Ga–N_i(+1)", "centre": "neutral", "energy_released_eV": {"HSE06": 1.56, "DD-r²SCAN": 1.85, "HISS": 1.97, "r²SCAN": 0.96}, "emitted_light_eV": {"HSE06": 0.92, "DD-r²SCAN": 1.18, "HISS": 1.23, "r²SCAN": 0.45}, "its_width_at_0_K_eV": {"HSE06": 0.44, "DD-r²SCAN": 0.45, "HISS": 0.47}, "absorbed_light_that_frees_the_carrier_eV": {"HSE06": 2.24, "DD-r²SCAN": 2.55, "HISS": 2.58, "r²SCAN": 1.5}, "direct_multiphonon_cross_section_at_300_K_cm²": {"HSE06": 3.4e-19, "DD-r²SCAN": 7.6e-21, "HISS": 9.1e-21, "r²SCAN": 3.6e-17}, "its_range_among_the_hybrids_in_decades": 1.7, "in_HSE06": {"coupling_eV_per_u½Å": 0.0072, "coupling_taken_at": "Fe_Ga–N_i(+1)", "Sommerfeld_factor_at_300_K": 1.0, "coefficient_at_300_K_cm³_per_s": 3.4e-12, "cross_section_cm²": {"150 K": 2e-19, "450 K": 7.5e-19}, "its_activation_energy_near_300_K_eV": 0.04}}, "agreement_between_methods": {"the_level_lies": {"in the gap's lower half": "HSE06, HISS and r²SCAN", "in the gap's upper half": "DD-r²SCAN"}, "the_lower_barrier_on_the_curves_is": {"the hole's": "HSE06 and r²SCAN", "neither, within 0.05 eV or both too high": "DD-r²SCAN", "the electron's": "HISS"}, "the_electron's_capture_is": {"inverted": "HSE06, DD-r²SCAN, HISS and r²SCAN"}, "the_hole's_capture_is": {"inverted": "HSE06, DD-r²SCAN, HISS and r²SCAN"}, "range_of_λ_among_the_hybrids_as_percent_of_its_mean": 3}, "atoms_in_HSE06": {"orbital_that_takes_the_carrier": "By Löwdin's projections at x = 0.5 and one k-point, which can make like atoms differ, it has 56% on N1 (mostly p) and 19% on N2 (mostly p), and 2% on the half of the atoms that is furthest from the defect.", "bonds_and_near_distances_that_change_most_Å_from_+1_to_0": ["N1–Fe1 1.867 → 1.764", "Ga2–N2 2.017 → 1.926", "Ga3–N2 2.017 → 1.925", "Ga1–N1 1.938 → 1.861", "N2–N1 1.240 → 1.311", "N2–Fe1 2.116 → 2.059"], "columns": "atom | place at x = 0, in Å from the defect's middle | move to x = 1, in Å | moments at x = 0 and 1, in μB | Bader charges likewise", "nearest_atoms": ["N1 | -0.61 0.35 -0.61 | 0.06 -0.03 -0.03 | -0.58 0.14 | -0.56 -0.78", "Fe1 | 0.61 -0.35 0.61 | -0.07 0.04 -0.03 | 3.67 3.45 | 1.55 1.50", "N2 | -1.21 0.70 0.42 | -0.02 0.01 0.00 | -0.39 -0.07 | -0.74 -0.93", "Ga1 | -0.98 0.57 -2.50 | 0.02 -0.01 0.06 | -0.04 0.00 | 1.71 1.72", "N3 | 2.17 0.60 -0.06 | 0.02 0.00 0.00 | 0.14 0.11 | -1.64 -1.65", "N4 | 0.57 -2.18 -0.07 | 0.01 -0.01 0.00 | 0.14 0.11 | -1.64 -1.65", "N5 | 0.56 -0.32 2.58 | 0.00 0.00 0.00 | 0.10 0.07 | -1.66 -1.67", "Ga2 | -1.06 2.69 0.73 | 0.00 -0.08 -0.01 | -0.05 0.01 | 1.69 1.69", "Ga3 | -2.86 -0.42 0.73 | 0.07 0.04 -0.01 | -0.05 0.01 | 1.69 1.69"]}, "curves_in_HSE06": {"columns": "x | Q in u½Å | the cell's energy in eV above its own minimum, of Fe_Ga–N_i(+1) | of Fe_Ga–N_i(0). Brackets mark a point that the curve leaves out, as one charge's electrons are changing their state there or before it, and a dash one that wasn't obtained.", "points": ["-2.35 | -3.43 | 2.585 | 4.899", "-1.70 | -2.49 | 1.389 | 3.254", "-1.10 | -1.61 | 0.595 | 2.044", "-0.53 | -0.77 | 0.138 | 1.149", "0.00 | 0.00 | 0.000 | 0.532", "0.25 | 0.36 | 0.031 | 0.306", "0.50 | 0.73 | 0.125 | 0.138", "0.75 | 1.09 | 0.282 | 0.035", "1.00 | 1.46 | 0.502 | 0.000", "1.50 | 2.19 | 1.141 | 0.148", "2.00 | 2.92 | 2.057 | 0.613", "2.50 | 3.65 | 3.234 | 1.414", "3.00 | 4.38 | (4.339) | 2.616"]}, "host_crystal": {"primitive_cell_Å": ["3.1839 0.0000 0.0000", "-1.5920 2.7574 0.0000", "0.0000 0.0000 5.1846"], "supercell_matrix": [[3, -1, 1], [-2, -3, 2], [1, -2, -2]], "nearest_image_Å": 12.6, "means_over_directions_in_r²SCAN": {"optical_permittivity": 5.43, "static_permittivity": 9.95, "mean_longitudinal_optical_phonon_meV": 91}, "masses_of_one_band_and_valley_in_HSE06": {"electron": {"density_of_states": 0.2, "harmonic_mean": 0.2}, "hole": {"density_of_states": 1.4, "harmonic_mean": 0.51}}}, "notes_on_the_results": {"notes_with_values_in_HSE06_unless_they_name_another_method": ["This Fe_Ga–N_i(+1) lies 0.03 eV above the lowest that was found at that charge. The level between the two charges' lowest states is at 1.59 eV from the valence band's edge.", "Fe_Ga–N_i(+1) has opposed moments, and may be a broken-symmetry stand-in for its true spin state.", "In HISS the curves leave out one or more points at or between the minima, from where the energy or slope breaks from their trend, so barriers beyond that are less sure."]}, "run_times": ["HSE06 relaxation and search for lower electronic states in our DFT code, 3 runs (157 atoms): 32 to 44 s each on one H100.", "HSE06 in our DFT code: both charges' relaxations, the points of both curves, and the searches for lower electronic states (157 atoms): 276 s on one H100.", "HSE06 relaxation of the perfect supercell, and band edges in the primitive cell, in our DFT code (156 atoms): 19 s on one H200.", "HSE06 electron–phonon couplings with the band edges in our DFT code (157 atoms): 159 s on one H100.", "DD-r²SCAN in our DFT code: both charges' relaxations, the points of both curves, and the searches for lower electronic states (157 atoms): 368 s on one H100.", "DD-r²SCAN relaxation of the perfect supercell, and band edges in the primitive cell, in our DFT code (156 atoms): 17 s on one H200.", "HISS in our DFT code: both charges' relaxations, the points of both curves, and the searches for lower electronic states (157 atoms): 363 s on one H100.", "HISS relaxation of the perfect supercell, and band edges in the primitive cell, in our DFT code (156 atoms): 28 s on one H200.", "r²SCAN in our DFT code: both charges' relaxations, the points of both curves, and the searches for lower electronic states (157 atoms): 1,193 s on 32 vCPUs (AMD EPYC 9755).", "r²SCAN relaxation of the perfect supercell, and band edges in the primitive cell, in our DFT code (156 atoms): 12 s on one H200."]}